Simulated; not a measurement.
{"formula": "K2BaCaSb2", "space_group": "Pmc2_1", "property": "electric field gradients and quadrupole couplings", "method": {"name": "r²SCAN+rVV10", "program": "dft", "known_error": "In our tests on 74 crystals, 83 quadrupole couplings of various elements lay typically 10% from the measured ones, and within 25% four times in five, though small ones can be far off."}, "notes": ["The gradients are for atoms at rest. Vzz is the tensor's principal value of largest size. A coupling is the size of eQVzz/h, for the isotope's tabulated quadrupole moment Q (Stone, IAEA, INDC(NDS)-0833, 2021). A site's number counts its element's sites in the structure's order.", "Spin–orbit coupling is left out, which can move the gradients at and beside Sb. In our tests it moved some heavy elements' by next to nothing, and Bi's in Bi₂Se₃ by over half.", "The remaining notes are on the crystal's structure and ground state.", "The gap in r²SCAN+rVV10 is typically 20 to 30% too narrow, by our tests.", "With spin–orbit coupling a gap in r²SCAN+rVV10 is usually too narrow, so it needn't be nearer the real one than the gap without."], "caution": "Some of these results are doubtful; see the notes after them.", "values": {"sites": {"K1": {"Vzz_1e21_V_per_m2": -1.68, "asymmetry": 0.07, "isotope": "39K", "quadrupole_coupling_size_MHz": 2.45, "highest_NQR_line_MHz": 1.22}, "K2": {"Vzz_1e21_V_per_m2": 1.04, "asymmetry": 0.33, "isotope": "39K", "quadrupole_coupling_size_MHz": 1.51, "highest_NQR_line_MHz": 0.769}, "Ba": {"Vzz_1e21_V_per_m2": 6.31, "asymmetry": 0.06, "isotope": "137Ba", "quadrupole_coupling_size_MHz": 36.0, "highest_NQR_line_MHz": 18.0}, "Ca": {"Vzz_1e21_V_per_m2": -1.26, "asymmetry": 0.89, "isotope": "43Ca", "quadrupole_coupling_size_MHz": 1.24, "highest_NQR_line_MHz": 0.243}, "Sb1": {"Vzz_1e21_V_per_m2": 3.58, "asymmetry": 0.38, "Vzz_axis": "at 59° to its shortest bond (to Ca)", "isotope": "121Sb", "quadrupole_coupling_size_MHz": 47.0, "highest_NQR_line_MHz": 13.7}, "Sb2": {"Vzz_1e21_V_per_m2": 3.78, "asymmetry": 0.28, "Vzz_axis": "at 32° to its shortest bond (to Ca)", "isotope": "121Sb", "quadrupole_coupling_size_MHz": 49.6, "highest_NQR_line_MHz": 14.6}}}, "structure": {"cell": {"a": 5.302, "b": 10.069, "c": 8.64}, "sites": [["K", "2a", 0, 0.1587, 0], ["K", "2b", 0.5, 0.0799, 0.3129], ["Ba", "2a", 0, 0.4434, 0.343], ["Ca", "2b", 0.5, 0.3155, 0.6909], ["Sb", "2a", 0, 0.1758, 0.5961], ["Sb", "2b", 0.5, 0.3864, 0.0562]], "relaxed_in": "r²SCAN+rVV10", "starting_structure": "a guess, made by putting other elements into another crystal's structure, and relaxing or resizing it with learned potentials"}, "ground_state": {"method": "r²SCAN+rVV10", "program": "dft", "energy_above_hull_meV_per_atom": 0, "magnetic_order": "none"}, "notes_on_the_results": {"notes": ["By Löwdin's projections, Sb1's p orbital along the axis of Vzz holds 1.47 electrons, and the two across it 1.50 each on average; Sb2's p orbital along the axis of Vzz holds 1.46 electrons, and the two across it 1.43 each on average. These counts move charge from anions to cations, so they compare only between sites with like neighbours, and to about 0.03 electron. In our tests an imbalance of under 0.2 electron followed the gradient poorly.", "Where the asymmetry is near 1, Vzz's sign and axis say little."]}, "run_times": {"this_property": ["r²SCAN+rVV10 single point with electric field gradients (12 atoms, 90 k-points): 97 s on 4 vCPUs (Intel Xeon).", "r²SCAN+rVV10 single point (12 atoms, 90 k-points): 79 s on 4 vCPUs (Intel Xeon).", "Together these used 12 vCPU-minutes."]}}